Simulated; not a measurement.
{"formula": "Sr2MgMoO6", "space_group": "I4/m", "property": "refractive index and optical absorption", "method": {"name": "r²SCAN by independent particles, moved to HSE06's gap, without excitons, local fields, phonons or spin–orbit coupling", "program": "dft", "known_error": "In our tests on 54 crystals with direct gaps over 1.2 eV, it missed the refractive index measured below the gap by 3% on average, while Abbe numbers were about a quarter too high, and absorption near the edge was often only half the measured."}, "notes": ["The onsets share the error of HSE06's gap. In our tests on 25 oxides of early transition metals to which it gave 2 to 4 eV, HSE06 missed the measured gap, mostly an edge of absorption, by 0.4 eV on average, and was usually too wide.", "Coordinates of k are in the reciprocal axes of the conventional cell.", "The remaining notes are on the crystal's structure and ground state.", "A measured crystal that otherwise matches it is reported with a distortion to a lower symmetry, which the calculated one lacks.", "The gap in r²SCAN is typically 20 to 30% too narrow, by our tests."], "structure": {"cell": {"a": 5.559, "c": 7.959}, "sites": [["Sr", "4d", 0, 0.5, 0.25], ["Mg", "2a", 0, 0, 0], ["Mo", "2b", 0, 0, 0.5], ["O", "4e", 0, 0, 0.259], ["O", "8h", 0.2239, 0.2945, 0]], "relaxed_in": "r²SCAN", "starting_structure": "a measured one from the Crystallography Open Database"}, "values": {"refractive_index_at_long_wavelengths": 2.16, "electronic_permittivity": 4.67, "refractive_index_at_589_nm": 2.25, "refractive_index_at_589_nm_by_polarisation": {"across c": 2.25, "along c": 2.26}, "birefringence_at_long_wavelengths": 0.003, "birefringence_at_589_nm": 0.003, "abbe_number": 16, "onset_of_direct_absorption_at_1_per_μm_eV": 3.8, "onset_above_band_gap_eV": 0.25, "onset_of_direct_absorption_at_10_per_μm_eV": 4.16, "direct_absorption_at_589_nm_per_μm": 0, "efficiency_of_an_ideal_solar_cell_0.5_μm_thick_by_direct_absorption_percent": 0.4}, "measured": ["The measured optical gap is 2.7 eV, at room temperature, from the onset of optical absorption, for the crystal whose published structure has space group P-1 (quoted by Berger and Neaton, Physical Review B, 2012).", "A measured optical gap includes the effect of vibrations, which usually narrow it, by as much as 1 eV in the widest gaps. The exciton's binding lowers it too, and only some calculations include that. It can lie above a calculated one where the gap is indirect or forbidden, or where it is read from a Tauc plot, which depends on the kind of transition that is assumed."], "ground_state": {"method": "r²SCAN", "program": "dft", "energy_above_hull_meV_per_atom": 0, "magnetic_order": "none"}, "notes_on_the_results": {"notes": ["Every transition is moved up by 0.98 eV, which makes the least direct gap 3.56 eV, as in HSE06. That is also its band gap, to within 0.02 eV.", "The transition across r²SCAN's least direct gap, at the zone-boundary point k = (0.5, 0.5, 0), is forbidden or nearly so: its Kane energy 2|p|²/m is under 0.01 eV. The first transition at that point whose mean Kane energy is 1 eV or more lies 0.72 eV higher.", "The polarisations' onsets lie close together: their spread, from where one reaches 1 per μm to where all do, is 0.01 eV.", "Up to 11 eV, the mean ε₂, smoothed, has peaks of 8.6 at 4.7 eV and 6.6 at 9.7 eV.", "The remaining notes are on the crystal's structure and ground state.", "The crystal's relaxation began in space group P-1 with 10 atoms in the primitive cell, and ended within 0.03 Å of the higher symmetry of space group I4/m."]}, "run_times": {"this_property": ["HSE06 single point with band energies (10 atoms, 4×4×4 k-mesh, bands at 1 k-point): 25 s on 16 vCPUs (AMD EPYC).", "r²SCAN single point with independent-particle optics, 2 runs (10 atoms, 5×5×5 k-mesh): 10 s (1 k-point for the optics, 31 empty bands) and 9.8 min (44 empty bands) on 4 vCPUs (AMD EPYC).", "Together these used 47 vCPU-minutes."]}}